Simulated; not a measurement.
{"formula": "Ca4PS2Br", "space_group": "P2/m", "property": "refractive index and optical absorption", "method": {"name": "r²SCAN by independent particles, moved to HSE06's gap, without excitons, local fields, phonons or spin–orbit coupling", "program": "dft", "known_error": "In our tests on 54 crystals with direct gaps over 1.2 eV, it missed the refractive index measured below the gap by 3% on average, while Abbe numbers were about a quarter too high, and absorption near the edge was often only half the measured."}, "notes": ["The onsets share the error of HSE06's gap. In our tests on 150 semiconductors to which it gave 1 to 4 eV, HSE06 missed the measured gap by 0.3 eV on average, and was up to about 1 eV too narrow in ionic ones."], "caution": "Some of these results are doubtful; see the notes after them.", "structure": {"cell": {"a": 7.096, "b": 4.126, "c": 7.112, "beta": 108.69}, "sites": [["Ca", "2m", 0.2667, 0, 0.7761], ["Ca", "2n", 0.2502, 0.5, 0.2339], ["P", "1a", 0, 0, 0], ["S", "1e", 0.5, 0.5, 0], ["S", "1g", 0.5, 0, 0.5], ["Br", "1f", 0, 0.5, 0.5]], "relaxed_in": "r²SCAN", "starting_structure": "a calculated one from the Alexandria database"}, "values": {"refractive_index_at_long_wavelengths": 2.29, "electronic_permittivity": 5.22, "refractive_index_at_589_nm": 2.46, "refractive_index_at_589_nm_by_polarisation": {"along b": 2.38, "at 35° from c": 2.48, "at 17° from a": 2.53}, "birefringence_at_long_wavelengths": 0.052, "birefringence_at_589_nm": 0.146, "abbe_number": null, "onset_of_direct_absorption_at_1_per_μm_eV": 1.88, "onset_above_band_gap_eV": 0.36, "onset_of_direct_absorption_at_10_per_μm_eV": 3.08, "direct_absorption_at_589_nm_per_μm": 1.6, "efficiency_of_an_ideal_solar_cell_0.5_μm_thick_by_direct_absorption_percent": 23.1}, "ground_state": {"method": "r²SCAN", "program": "dft", "energy_above_hull_meV_per_atom": 45, "magnetic_order": "none"}, "notes_on_the_results": {"notes": ["Every transition is moved up by 0.48 eV, which makes the least direct gap 1.52 eV, as in HSE06. That is also its band gap.", "The transition across r²SCAN's least direct gap, at Γ, is weak: its Kane energy 2|p|²/m is 0.33 eV, as a mean over polarisations. The first transition at that point whose mean Kane energy is 1 eV or more lies 1.83 eV higher.", "Direct absorption that is under 1 per μm, but can still matter in a thick piece, begins at the least direct gap of 1.52 eV.", "Some polarisation reaches 1 per μm at 1.55 eV, and at 2.41 eV all of them do, a spread of 0.87 eV. The first polarisation lies along b and the last at 28° from a, 90° apart.", "Up to 9 eV, the mean ε₂, smoothed by 0.1 eV, has a peak of 6.2 at 6.9 eV.", "Light of 589 nm lies above the direct gap, so the index there is the real part of a complex one, which we haven't tested and which can change fast with the wavelength. The mean index rises by 0.1513 from 656 to 486 nm, for an Abbe number of 9.7, which doesn't count, since the crystal absorbs at or near those wavelengths.", "Sunlight (AM1.5G) offers 28.4 mA/cm² above the band gap of 1.52 eV, of which a film 500 nm thick on a mirror, with no reflection at its front, absorbs 20.7. With only the radiative loss of a perfect absorber with that gap, a film's efficiency would be 23.1%.", "The remaining notes are on the crystal's structure and ground state.", "At its size, the gap in r²SCAN is typically 20 to 40% too narrow, by our tests, and can be under half the real one."]}, "run_times": {"this_property": ["HSE06 single point with band energies (8 atoms, 80 k-points, bands at 3 k-points): 29 s on 16 vCPUs (Intel Xeon).", "r²SCAN single point with independent-particle optics (8 atoms, 80 k-points, 89 bands, k·p interpolation between the k-points): 31 s on 4 vCPUs (AMD EPYC).", "r²SCAN single point with independent-particle optics (8 atoms, 80 k-points, 1 k-point for the optics, 33 empty bands): 19 s on 4 vCPUs (Intel Xeon).", "Together these used 11 vCPU-minutes."]}}